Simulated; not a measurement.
{"formula": "Sc3Mn3Al7Si5", "space_group": "P6_3/mmc", "property": "surface energy and work function", "of": {"face": "(1 0 -1 1)", "terminations": ["3 Si, with Sc at 0.25 Å beneath it as cut", "4 Al, with Si at 0.66 Å beneath it as cut"]}, "method": {"name": "r²SCAN on a slab", "program": "dft", "known_error": "In our r²SCAN tests on four faces of Fe and Ni, work functions were 0.25 to 1.0 eV too low, and Fe's mean surface energy matched measurement; other magnets' are untested."}, "notes": ["The slab was started in the crystal's magnetic order, and no other was tried at the face.", "The surface stress is rough: in our test on one face of a metal, it went from 0.8 to 1.9 N/m with the mesh and the thickness.", "The moments are sizes, for each element's outermost atoms, however deep those lie. Each is within a sphere whose radius is about 0.4 of its atom's shortest bond, so a change in that bond at the face changes the value by that alone.", "The slab's two sides differ, so its energy and stress are their means, and any pair of numbers is in the order of the terminations.", "The slab is bare and stoichiometric. A learned potential (PET-OMat) chose its cut and starting positions, from which r²SCAN relaxed it, with its middle held. A reconstruction may have been missed, and no other thickness was tried."], "caution": "Some of these results are doubtful; see the notes after them.", "values": {"mean_surface_energy_J_per_m2": 1.66, "work_function_eV": [4.18, 4.28], "mean_tensile_surface_stress_averaged_over_directions_N_per_m": 0.9, "outer_atoms_move_out_from_slab_middle_A": [{"Si": {"least": -0.18, "greatest": 0.02}}, {"Al": {"least": -0.23, "greatest": 0.02}}], "moment_within_spheres_of_topmost_atoms_μB": [{"Mn": 2.73}, {"Mn": {"least": 2.56, "greatest": 3.13}}], "their_moment_within_spheres_in_the_crystal_μB": [{"Mn": 0.58}, {"Mn": 0.58}]}, "structure": {"cell": {"a": 8.278, "c": 8.902}, "sites": [["Sc", "6h", 0.2005, 0.401, 0.25], ["Mn", "6g", 0.5, 0, 0], ["Al", "2b", 0, 0, 0.25], ["Al", "12k", 0.1643, 0.3286, 0.58], ["Si", "4f", "1/3", "2/3", 0.0374], ["Si", "6h", 0.5598, 0.1196, 0.25]], "relaxed_in": "r²SCAN", "starting_structure": "a measured one from the Crystallography Open Database", "slab": {"atoms": 72, "thickness_A": 11.2, "surface_cell": {"a": 8.28, "b": 12.16, "gamma": 70.1}}}, "ground_state": {"method": "r²SCAN", "program": "dft", "energy_above_hull_meV_per_atom": 9, "magnetic_order": "antiferromagnetic"}, "notes_on_the_results": {"notes": ["The cut breaks 13.7 Al–Si (2.61 to 2.64 Å), 9.5 Sc–Al (2.87 to 3.05 Å), 7.4 Sc–Si (2.68 to 2.83 Å), 6.3 Mn–Al (2.51 Å), 6.3 Sc–Mn (3.12 Å), 5.3 Mn–Si (2.38 to 2.41 Å), 4.2 Al–Al (2.75 to 2.80 Å) and 2.1 Sc–Sc (3.30 Å) bonds per nm², besides 2.1 Al–Al (3.03 Å) contacts, for the two new faces together.", "Another cut of this face, which the learned potential puts about as low or lower, wasn't calculated to the end or failed a check.", "The remaining notes are on the crystal's structure and ground state.", "DFT often gives a metal weak moments that the real one lacks, so this one's may not be real."]}, "run_times": {"this_property": ["The learned potential PET-OMat, first guess at the structure, which DFT may not use (36 atoms): 7 s on 4 vCPUs (AMD EPYC).", "The learned potential PET-OMat, screening and relaxations of candidate slabs, 4 runs: from 35 s (at most 96 atoms, 1 face) to 6.9 min (at most 200 atoms, 10 faces) on 16 vCPUs (AMD EPYC), summing to 10 min.", "r²SCAN relaxation in a fixed cell, 3 runs (72 atoms, 25 k-points, spin-polarised, cell with vacuum): from 10 s (7 steps) to 32 s (8 steps) on one H100 GPU, summing to 62 s.", "r²SCAN relaxation in a fixed cell, 2 runs (72 atoms, 15 k-points, spin-polarised, cell with vacuum): 6.1 min (6 steps) and 7.2 min (7 steps) on 16 vCPUs (AMD EPYC).", "r²SCAN single point, 7 runs (spin-polarised): from 43 s (36 atoms, 392 k-points) to 7.0 min (72 atoms, 49 k-points, cell with vacuum) on 16 vCPUs, summing to 30 min.", "r²SCAN single point (72 atoms, 49 k-points, spin-polarised, cell with vacuum): 13 s on one H100 GPU.", "Together these used 14 vCPU-hours and 75 s of an H100.", "These runs were for 5 cuts of its faces together."]}}